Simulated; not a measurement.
{"material": "amorphous SiO₂/largely crystalline HfO₂ with an oxide layer of 75% Pb and 25% Th", "family": "dipole layers between amorphous silica and largely crystalline hafnia", "design": {"dopant": "Pb", "codopant": "Th", "share": 25}, "added_cations_1e14_per_cm2": {"Pb": 5.44, "Th": 1.81}, "method": "Learned potentials made this structure. NEP89 quenched the two films, and PET-MAD relaxed them, and then, with every mass set to 25 u, melted the middle of the stack at 5000 K, held it at 3200 K for 4.5 ps, cooled it to 1400 K in 9 ps and then to 100 K, and relaxed it. r²SCAN at 500 eV (PAW, Γ point, dipole correction) then relaxed it for up to 12 steps, towards 0.12 eV/Å. Atoms tagged 0 stayed where the potentials put them, and those tagged 2 moved as one body. The undoped stacks' and crystalline oxides' values were calculated beforehand in the DFT code, with the same PAW files. A threshold shift is the vacuum step of a blank, which is the same stack with a layer of HfO₂, less this stack's.", "check_against_measurements": "This method missed its check: for six elements, differences between mean shifts were 0.32 V off, where 0.25 was allowed and predicting no change gives 0.44. That supports a large change's direction, and not its size. The other quantities are unchecked. No measured shift was compared for Pb. No measured shift was compared for Th.", "limits": "There is no silicon channel, gate metal or fixed charge, and the layer was put at the interface by hand. The potentials have no explicit long-range electrostatics. PET-MAD's energies favour large dipoles more than r²SCAN's do, so it probably exaggerates differences between layers. The slab's free faces can set its gap. The melt's height is fixed by an assumed volume for each oxide, which the added thickness mostly repeats.", "note": "This is one small glass. Its step scatters from glass to glass by 0.6 to 1.2 V, depending on the layer, so only the mean of many is a prediction. A state's shares are as the DFT code divides it among the atoms, and another division would give other shares.", "zero_of_the_shifts": "The blank only adds HfO₂ to HfO₂, which should shift nothing, yet its vacuum step lies 0.26 ± 0.05 V from that of the stack with no layer, for an unknown cause. So the zero of these shifts is unsure by about that much, and those from the blank were mostly more negative than the measured ones.", "threshold_shift_of_all_cells_V": {"mean": -0.705, "standard_error": 0.078, "cells": 128, "mean_from_the_stack_with_no_layer": -0.44}, "r2SCAN": {"vacuum_step_hafnia_less_silica_eV": -0.448, "slab_gap_eV": 3.643, "highest_filled_state_shares": {"O": 0.92, "Si": 0.0, "Hf": 0.04, "Pb": 0.02, "Th": 0.02}, "lowest_empty_state_shares": {"O": 0.43, "Si": 0.02, "Hf": 0.04, "Pb": 0.49, "Th": 0.03}, "threshold_shift_V": -1.248, "largest_force_left_eV_per_angstrom": 0.106, "dopants": {"Pb": {"effective_coordination_number": 3.26, "oxygen_bond_angstrom": 2.296, "share_of_its_oxygens_on_Si": 0.44, "share_of_its_oxygens_on_Hf": 0.56}, "Th": {"effective_coordination_number": 6.48, "oxygen_bond_angstrom": 2.374, "share_of_its_oxygens_on_Si": 0.29, "share_of_its_oxygens_on_Hf": 0.71}}, "Si_O_Si_bridges": 44, "oxygens_on_one_Si": 8, "O_O_bonds": 0}, "structure_from_the_learned_potentials": {"cell_angstrom": [10.5, 10.5, 30.0], "elements": "O O O O O Si Si O O O O O O O Si O O Si O O O Si Si Si Si O O Si O O O Si O Si O O O O O O O Si O O O Si O Si O O Si Si O O Si O Si O O Si Si O O O Si O Si O O Si O Si O O O O Hf Hf O Hf Hf O O O O O O O O Hf O O Hf Hf O Hf O Hf Hf O O O Hf O Hf Hf O Hf O Hf O O O O Hf O Hf Hf O Hf O Hf O Hf O O O O O O O O O O O O O O O Hf Hf Hf O O Pb O O O O Pb Th O Th O Pb Pb O Pb O O O Pb", "tags": "000100001100000111100001011101001111100100100110101111101101001110011110211212212211111222212122211111211222112122121222111211122212112221212112111111111111111111", "positions_angstrom": [[8.595, 2.858, 5.445], [7.49, 2.323, 7.755], [4.572, 2.184, 8.039], [5.996, 9.424, 12.771], [8.938, 7.068, 8.696], [7.246, 3.088, 6.346], [4.482, 1.883, 6.45], [7.182, 4.684, 6.628], [8.437, 3.162, 12.124], [4.212, 0.295, 10.005], [0.291, 10.341, 8.109], [3.583, 8.041, 5.993], [9.866, 8.601, 6.403], [5.073, 6.066, 6.557], [10.054, 2.414, 6.047], [0.144, 4.346, 12.291], [2.154, 6.0, 12.555], [3.826, 1.803, 9.377], [3.959, 2.728, 10.672], [5.875, 2.416, 5.766], [7.478, 7.368, 6.594], [3.532, 6.531, 6.597], [8.811, 2.454, 8.677], [2.893, 0.202, 14.704], [6.568, 6.095, 7.131], [8.623, 3.718, 9.602], [2.341, 1.315, 8.915], [4.591, 4.215, 10.982], [2.935, 6.519, 8.117], [3.726, 5.077, 9.936], [10.207, 0.818, 5.709], [3.209, 9.513, 6.58], [4.354, 4.604, 12.525], [9.878, 8.595, 11.91], [0.333, 9.591, 12.776], [2.405, 3.912, 14.209], [9.027, 1.149, 9.605], [2.65, 5.409, 5.783], [6.499, 6.269, 8.752], [6.2, 3.966, 10.825], [4.184, 0.282, 6.205], [2.167, 3.931, 6.324], [1.15, 5.526, 10.093], [8.343, 9.506, 8.222], [10.048, 2.59, 7.657], [7.676, 6.779, 9.78], [9.772, 2.474, 14.301], [9.527, 10.202, 9.119], [8.126, 5.704, 10.92], [0.786, 3.398, 5.621], [3.139, 5.159, 13.545], [1.245, 0.26, 12.125], [9.747, 9.27, 10.423], [1.773, 10.047, 10.704], [0.81, 5.712, 11.704], [2.064, 4.099, 7.958], [2.712, 10.287, 9.418], [2.611, 0.352, 13.02], [1.741, 9.798, 5.985], [7.83, 4.113, 10.947], [8.673, 8.107, 7.427], [3.147, 9.31, 8.183], [10.44, 7.08, 11.8], [1.781, 1.122, 15.431], [6.944, 8.167, 12.372], [3.262, 2.797, 5.919], [2.335, 5.307, 9.029], [7.025, 7.947, 10.712], [0.431, 9.816, 17.13], [9.986, 2.895, 12.764], [8.497, 8.604, 12.731], [0.245, 10.005, 6.519], [4.023, 2.786, 24.489], [7.881, 9.931, 20.11], [10.297, 4.686, 18.902], [1.581, 2.785, 24.549], [9.044, 1.014, 20.492], [2.73, 4.534, 24.124], [9.231, 8.034, 22.535], [1.156, 9.858, 19.132], [0.142, 6.284, 23.025], [9.271, 9.789, 24.485], [2.336, 4.427, 18.927], [10.345, 6.294, 20.892], [2.66, 6.352, 20.495], [5.128, 9.8, 20.854], [2.44, 8.269, 18.747], [9.271, 2.789, 24.488], [6.829, 2.786, 24.542], [2.73, 1.034, 24.123], [6.51, 1.037, 22.724], [7.651, 4.736, 18.749], [7.976, 4.536, 24.116], [3.777, 4.486, 20.41], [1.581, 9.783, 24.548], [0.144, 2.786, 23.019], [9.233, 1.043, 22.531], [1.186, 2.782, 19.268], [3.909, 1.017, 20.376], [10.334, 7.936, 18.917], [5.133, 4.405, 18.862], [6.551, 6.899, 13.25], [2.73, 8.033, 24.125], [7.939, 2.492, 17.372], [1.284, 6.278, 19.007], [5.392, 6.287, 23.015], [6.506, 4.537, 22.725], [7.977, 8.035, 24.117], [7.792, 6.339, 20.654], [6.503, 2.879, 18.942], [3.983, 1.037, 22.537], [2.931, 9.184, 15.208], [6.83, 6.287, 24.54], [4.023, 9.789, 24.494], [8.929, 8.009, 20.388], [3.982, 8.04, 22.538], [3.745, 8.16, 20.445], [7.98, 1.037, 24.114], [1.258, 1.035, 22.733], [0.146, 9.784, 23.018], [2.603, 9.863, 20.672], [8.978, 4.682, 20.444], [5.048, 8.058, 18.879], [5.392, 2.786, 23.016], [5.197, 2.755, 20.829], [2.68, 2.717, 20.709], [10.4, 2.84, 20.885], [1.256, 4.537, 22.738], [1.583, 6.284, 24.555], [4.026, 6.287, 24.491], [10.373, 9.783, 20.844], [6.831, 9.787, 24.543], [5.456, 9.362, 16.715], [5.141, 6.249, 20.797], [9.228, 4.542, 22.532], [3.979, 4.54, 22.535], [9.271, 6.286, 24.496], [7.899, 2.705, 20.36], [1.258, 8.031, 22.736], [6.449, 9.629, 18.503], [5.392, 9.787, 23.019], [6.26, 6.272, 19.007], [3.91, 6.087, 14.648], [6.508, 8.037, 22.726], [6.098, 5.464, 14.807], [4.375, 0.917, 14.72], [5.543, 1.043, 18.802], [5.649, 6.368, 16.96], [0.415, 1.672, 12.034], [6.463, 10.496, 15.222], [9.98, 1.186, 16.382], [10.258, 1.105, 18.916], [3.677, 7.628, 16.647], [0.607, 2.912, 17.156], [2.788, 3.09, 16.18], [9.091, 4.405, 16.952], [2.365, 1.067, 18.829], [9.321, 8.222, 16.867], [8.035, 10.125, 17.161], [7.637, 7.841, 18.644], [1.857, 6.382, 17.107], [5.048, 0.862, 12.368]]}, "structure_after_r2SCAN": {"cell_angstrom": [10.5, 10.5, 30.0], "elements": "O O O O O Si Si O O O O O O O Si O O Si O O O Si Si Si Si O O Si O O O Si O Si O O O O O O O Si O O O Si O Si O O Si Si O O Si O Si O O Si Si O O O Si O Si O O Si O Si O O O O Hf Hf O Hf Hf O O O O O O O O Hf O O Hf Hf O Hf O Hf Hf O O O Hf O Hf Hf O Hf O Hf O O O O Hf O Hf Hf O Hf O Hf O Hf O O O O O O O O O O O O O O O Hf Hf Hf O O Pb O O O O Pb Th O Th O Pb Pb O Pb O O O Pb", "tags": "000100001100000111100001011101001111100100100110101111101101001110011110211212212211111222212122211111211222112122121222111211122212112221212112111111111111111111", "positions_angstrom": [[8.595, 2.858, 5.445], [7.49, 2.323, 7.755], [4.572, 2.184, 8.039], [6.08, 9.349, 12.814], [8.938, 7.068, 8.696], [7.246, 3.088, 6.346], [4.482, 1.883, 6.45], [7.182, 4.684, 6.628], [8.563, 3.213, 12.027], [4.242, 0.267, 9.961], [0.291, 10.341, 8.109], [3.583, 8.041, 5.993], [9.866, 8.601, 6.403], [5.073, 6.066, 6.557], [10.054, 2.414, 6.047], [0.27, 4.471, 12.197], [2.326, 6.174, 12.394], [3.854, 1.785, 9.386], [4.058, 2.695, 10.674], [5.875, 2.416, 5.766], [7.478, 7.368, 6.594], [3.532, 6.531, 6.597], [8.811, 2.454, 8.677], [3.262, 0.383, 14.264], [6.568, 6.095, 7.131], [8.682, 3.768, 9.533], [2.358, 1.326, 8.935], [4.668, 4.198, 10.901], [2.935, 6.519, 8.117], [3.729, 5.008, 9.877], [10.207, 0.818, 5.709], [3.209, 9.513, 6.58], [4.476, 4.662, 12.408], [9.962, 8.701, 11.922], [0.395, 9.771, 12.738], [2.466, 4.177, 14.078], [8.997, 1.146, 9.601], [2.65, 5.409, 5.783], [6.499, 6.269, 8.752], [6.278, 3.96, 10.714], [4.184, 0.282, 6.205], [2.167, 3.931, 6.324], [1.155, 5.654, 10.04], [8.343, 9.506, 8.222], [10.048, 2.59, 7.657], [7.688, 6.798, 9.77], [10.019, 2.598, 14.116], [9.527, 10.202, 9.119], [8.181, 5.733, 10.891], [0.786, 3.398, 5.621], [3.312, 5.334, 13.393], [1.339, 0.354, 11.968], [9.754, 9.288, 10.416], [1.729, 9.978, 10.597], [0.923, 5.854, 11.66], [2.064, 4.099, 7.958], [2.734, 10.282, 9.401], [2.78, 0.488, 12.663], [1.741, 9.798, 5.985], [7.895, 4.152, 10.882], [8.673, 8.107, 7.427], [3.147, 9.31, 8.183], [10.532, 7.193, 11.847], [2.2, 1.289, 15.069], [7.072, 8.151, 12.377], [3.262, 2.797, 5.919], [2.335, 5.307, 9.029], [7.104, 7.989, 10.704], [0.974, 9.924, 16.696], [10.147, 2.998, 12.58], [8.586, 8.718, 12.741], [0.245, 10.005, 6.519], [4.705, 2.974, 23.951], [8.516, 10.128, 19.622], [10.904, 4.884, 18.384], [2.264, 2.973, 24.012], [9.658, 1.208, 19.992], [3.413, 4.722, 23.586], [9.913, 8.222, 21.997], [1.776, 10.049, 18.629], [0.825, 6.472, 22.487], [9.954, 9.978, 23.947], [2.95, 4.613, 18.415], [10.992, 6.477, 20.376], [3.3, 6.522, 19.985], [5.825, 9.966, 20.224], [3.014, 8.442, 18.28], [9.953, 2.977, 23.95], [7.512, 2.975, 24.004], [3.412, 1.222, 23.585], [7.193, 1.225, 22.186], [8.271, 4.925, 18.223], [8.659, 4.724, 23.578], [4.413, 4.675, 19.883], [2.264, 9.971, 24.01], [0.826, 2.974, 22.481], [9.916, 1.231, 21.994], [1.803, 2.975, 18.767], [4.536, 1.226, 19.828], [10.891, 8.067, 18.407], [5.737, 4.591, 18.316], [6.827, 6.81, 13.172], [3.412, 8.221, 23.587], [8.528, 2.65, 16.909], [1.872, 6.457, 18.518], [6.074, 6.475, 22.477], [7.189, 4.725, 22.187], [8.66, 8.224, 23.579], [8.431, 6.516, 20.148], [7.125, 3.087, 18.437], [4.665, 1.225, 22.0], [3.372, 9.372, 14.762], [7.513, 6.475, 24.003], [4.706, 9.977, 23.957], [9.548, 8.194, 19.887], [4.664, 8.228, 22.0], [4.34, 8.325, 19.941], [8.662, 1.225, 23.577], [1.941, 1.224, 22.196], [0.828, 9.972, 22.48], [3.273, 10.07, 20.165], [9.601, 4.865, 19.919], [5.608, 8.168, 18.383], [6.075, 2.974, 22.478], [5.853, 2.963, 20.306], [3.327, 2.898, 20.183], [11.044, 3.03, 20.365], [1.939, 4.725, 22.2], [2.266, 6.472, 24.018], [4.708, 6.475, 23.954], [11.022, 9.964, 20.319], [7.513, 9.975, 24.005], [5.875, 9.669, 16.382], [5.793, 6.406, 20.289], [9.91, 4.73, 21.995], [4.662, 4.728, 21.997], [9.954, 6.474, 23.958], [8.54, 2.896, 19.844], [1.941, 8.219, 22.198], [6.94, 9.783, 18.176], [6.074, 9.975, 22.481], [6.884, 6.44, 18.506], [4.216, 6.22, 14.408], [7.19, 8.226, 22.188], [6.365, 5.323, 14.653], [4.718, 1.144, 14.166], [6.138, 1.275, 18.294], [6.239, 6.588, 16.465], [0.521, 1.775, 11.808], [6.93, 10.827, 14.981], [10.422, 1.289, 16.052], [10.874, 1.287, 18.425], [4.196, 7.86, 16.175], [1.155, 3.1, 16.708], [3.286, 3.181, 15.8], [9.796, 4.558, 16.362], [2.978, 1.249, 18.303], [9.862, 8.34, 16.381], [8.542, 10.27, 16.677], [8.196, 8.051, 18.181], [2.356, 6.613, 16.62], [5.602, 0.845, 12.063]]}, "run_times": ["melt and quench of 2 cells with the learned potential PET-MAD, 64 runs (162 atoms): 2,107 to 6,017 s each on 4 vCPUs (AMD EPYC, Intel Xeon).", "r²SCAN relaxation, 128 runs (162 atoms): 150 to 1,161 s each on 16 vCPUs (AMD EPYC, Intel Xeon).", "HSE06 single point, 4 runs (162 atoms): 513 to 1,019 s each on 16 vCPUs (AMD EPYC, Intel Xeon)."]}